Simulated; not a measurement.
{"formula": "Ba2MgPd2", "space_group": "C2/m", "property": "Bader charges", "method": {"name": "r²SCAN, with Bader's analysis of the density", "program": "our DFT code", "known_error": "In our tests on over 100 crystals, our DFT code's and VASP's mean charges of an element differed by 0.01 e in the median, and by about 0.3 e at most, in perchlorates, where our DFT code's match a calculation with all the electrons."}, "notes": ["Sites are numbered by element in the order of the structure's list, and are given only where an element's atoms differ by 0.05 e or more.", "A Bader charge is not an oxidation state: in a salt it's usually smaller, and in an alloy it also counts how the atoms share the space.", "Our own script averages the atoms' charges, and gives any maximum of the density on a bond between two like atoms of a non-metal or metalloid to those atoms.", "Electrons between the atoms, as in an electride, count as an atom's unless the density has a maximum there."], "values": {"mean_charges_e": {"Ba": 1.09, "Mg": 1.3, "Pd": -1.74}, "charges_of_unlike_sites_e": {"Pd1": -1.89, "Pd2": -1.58}, "mean_basin_volumes_Å3": {"Ba": 30.8, "Mg": 9.7, "Pd": 37.3}}, "structure": {"cell": {"a": 13.032, "b": 4.491, "c": 11.638, "beta": 120.89}, "sites": [["Ba", "4i", 0.0157, 0, 0.1813], ["Ba", "4i", 0.1745, 0, 0.6115], ["Mg", "4i", 0.2764, 0, 0.1109], ["Pd", "4i", 0.3683, 0, 0.944], ["Pd", "4i", 0.4899, 0, 0.3721]], "relaxed_in": "r²SCAN", "starting_structure": "a calculated one from the Alexandria database"}, "ground_state": {"method": "r²SCAN", "program": "our DFT code", "energy_above_hull_meV_per_atom": 32, "magnetic_order": "none"}, "run_times": {"this_property": ["Our DFT code, r²SCAN single point with Bader charges (10 atoms, 384 k-points): 20 s on 16 vCPUs (AMD EPYC)."]}}